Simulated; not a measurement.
{"formula": "LiPd2Ge", "space_group": "Fm-3m", "property": "relaxed structure and ground state", "method": {"name": "LDA", "program": "dft", "in_general": "The crystal is relaxed with density functional theory in a plane-wave PAW code, using LDA, the local density approximation, with spin. DFT starts from a learned potential's guess (PET-MAD or PET-OMat) where that lies near the starting structure, and from the starting structure too where the guess goes far. A few collinear magnetic orders are tried wherever a moment survives, and the relaxation keeps the starting symmetry unless such an order lowers it. All this is at 0 K, for perfectly ordered crystals, without zero-point energy, spin–orbit coupling, a Hubbard U or long-range dispersion forces.", "caveats": ["Its PAW files were made for PBE, and in tests two programs' LDA formation energies typically differed by 0.01 eV per atom, and by 0.02 in oxides."]}, "structure": {"cell": {"a": 5.926}, "sites": [["Li", "4a", 0, 0, 0], ["Pd", "8c", 0.25, 0.25, 0.25], ["Ge", "4b", 0.5, 0.5, 0.5]], "relaxed_in": "LDA", "starting_structure": "a calculated one from the Materials Project", "before_relaxation": {"space_group": "Fm-3m", "cell": {"a": 6.024}, "sites": [["Li", "4a", 0, 0, 0], ["Pd", "8c", 0.25, 0.25, 0.25], ["Ge", "4b", 0.5, 0.5, 0.5]]}}, "values": {"volume_Å3_per_atom": 13.0, "density_g_per_cm3": 9.34, "formation_energy_eV_per_atom": -0.652, "band_gap_eV": 0.0, "magnetic_order": "none"}, "notes_on_the_results": {"notes": ["Relaxed LiPd₂Ge: space group Fm-3m, 4 atoms in the primitive cell, 13.00 Å³ per atom, 9.34 g/cm³", "Neighbours: Li has 8 Pd at 2.57 Å and 6 Ge at 2.96 Å. Pd has 4 Ge at 2.57 Å, 4 Li at 2.57 Å and 6 Pd at 2.96 Å. Ge has 8 Pd at 2.57 Å and 6 Li at 2.96 Å.", "Formation energy: −0.652 eV per atom, from bcc Li (space group Im-3m), fcc Pd (space group Fm-3m) and Ge (space group Fd-3m).", "Magnetism: no moments. No lower state came from starting with parallel spins.", "Band gap (LDA): none, so it is a metal. The density of states at the Fermi level, averaged over about 0.1 eV, is 0.42 per eV per atom."]}, "run_times": {"this_calculation": ["LDA single point, 4 runs (4 atoms): from 3 s (6×6×6 k-mesh, spin-polarised) to 4 s (9×9×9 k-mesh, light settings) on 4 vCPUs, summing to 14 s.", "LDA relaxation, 2 runs (4 atoms): 4 s (9×9×9 k-mesh, 4 steps) and 7 s (16×16×16 k-mesh, 5 steps) on 4 vCPUs (AMD EPYC).", "LDA single point with band energies (4 atoms, 1,024 k-points, bands at 145 k-points): 4 s on 4 vCPUs (AMD EPYC).", "Together these used 1.9 vCPU-minutes."]}}